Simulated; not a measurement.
{"material": "amorphous SiO₂/largely crystalline HfO₂ with an oxide layer of 75% Ba and 25% Mg", "family": "dipole layers between amorphous silica and largely crystalline hafnia", "design": {"dopant": "Ba", "codopant": "Mg", "share": 25}, "added_cations_1e14_per_cm2": {"Ba": 5.44, "Mg": 1.81}, "method": "Learned potentials made this structure. NEP89 quenched the two films, and PET-MAD relaxed them, and then, with every mass set to 25 u, melted the middle of the stack at 5000 K, held it at 3200 K for 4.5 ps, cooled it to 1400 K in 9 ps and then to 100 K, and relaxed it. r²SCAN at 500 eV (PAW, Γ point, dipole correction) then relaxed it for up to 12 steps, towards 0.12 eV/Å. Atoms tagged 0 stayed where the potentials put them, and those tagged 2 moved as one body. The undoped stacks' and crystalline oxides' values were calculated beforehand in the DFT code, with the same PAW files. A threshold shift is the vacuum step of a blank, which is the same stack with a layer of HfO₂, less this stack's.", "check_against_measurements": "This method missed its check: for six elements, differences between mean shifts were 0.32 V off, where 0.25 was allowed and predicting no change gives 0.44. That supports a large change's direction, and not its size. The other quantities are unchecked. No measured shift was compared for Ba.", "limits": "There is no silicon channel, gate metal or fixed charge, and the layer was put at the interface by hand. The potentials have no explicit long-range electrostatics. PET-MAD's energies favour large dipoles more than r²SCAN's do, so it probably exaggerates differences between layers. The slab's free faces can set its gap. The melt's height is fixed by an assumed volume for each oxide, which the added thickness mostly repeats.", "note": "This is one small glass. Its step scatters from glass to glass by 0.6 to 1.2 V, depending on the layer, so only the mean of many is a prediction. A state's shares are as the DFT code divides it among the atoms, and another division would give other shares.", "zero_of_the_shifts": "The blank only adds HfO₂ to HfO₂, which should shift nothing, yet its vacuum step lies 0.26 ± 0.05 V from that of the stack with no layer, for an unknown cause. So the zero of these shifts is unsure by about that much, and those from the blank were mostly more negative than the measured ones.", "threshold_shift_of_all_cells_V": {"mean": -1.314, "standard_error": 0.082, "cells": 126, "mean_from_the_stack_with_no_layer": -1.048}, "r2SCAN": {"vacuum_step_hafnia_less_silica_eV": -0.979, "slab_gap_eV": 3.359, "highest_filled_state_shares": {"Si": 0.04, "O": 0.94, "Hf": 0.0, "Ba": 0.02, "Mg": 0.0}, "lowest_empty_state_shares": {"Si": 0.03, "O": 0.53, "Hf": 0.37, "Ba": 0.06, "Mg": 0.02}, "threshold_shift_V": -0.529, "largest_force_left_eV_per_angstrom": 0.066, "dopants": {"Ba": {"effective_coordination_number": 5.53, "oxygen_bond_angstrom": 2.71, "share_of_its_oxygens_on_Si": 0.5, "share_of_its_oxygens_on_Hf": 0.54}, "Mg": {"effective_coordination_number": 4.3, "oxygen_bond_angstrom": 2.036, "share_of_its_oxygens_on_Si": 0.44, "share_of_its_oxygens_on_Hf": 0.56}}, "Si_O_Si_bridges": 43, "oxygens_on_one_Si": 10, "O_O_bonds": 0}, "structure_from_the_learned_potentials": {"cell_angstrom": [10.5, 10.5, 30.0], "elements": "Si O O O O O O Si O Si O O Si O Si Si O O O O O O O Si O Si Si Si O Si O O Si O Si O O O Si Si O O O O O O Si Si O O O O O O Si Si O O O O O Si Si O O O O Si O Si O Si O Hf Hf O Hf Hf Hf O O Hf Hf O O Hf Hf O Hf O O O O O O O Hf O Hf Hf O O O Hf O O O O O O Hf O O Hf O O O Hf O O O Hf O O O Hf O Hf O O O O O O O Hf Hf O Hf Hf O O O O Ba O Ba Ba O Mg O O Ba O O Ba Ba O O Mg", "tags": "0001010101010001011001101010100111000001011010011110001100101100101111101222212122212212112121222111122122112211111112222221122111212121122121111111111111111111", "positions_angstrom": [[4.192, 7.309, 6.61], [10.113, 2.678, 7.286], [5.676, 0.878, 5.488], [5.166, 3.969, 12.863], [7.445, 2.252, 6.993], [1.701, 7.431, 11.159], [2.158, 2.069, 6.764], [5.901, 7.967, 12.321], [2.629, 6.923, 6.382], [1.98, 2.008, 14.314], [1.363, 6.406, 8.711], [3.286, 5.191, 14.29], [7.486, 5.762, 8.944], [6.693, 7.176, 8.831], [5.198, 10.013, 6.307], [8.651, 0.243, 10.136], [8.448, 8.192, 6.743], [7.706, 5.374, 10.515], [7.331, 7.227, 12.401], [10.499, 6.681, 6.343], [5.989, 3.708, 5.62], [3.331, 2.145, 13.446], [9.71, 6.648, 11.806], [3.377, 1.341, 7.56], [2.226, 9.48, 15.155], [1.363, 6.176, 7.083], [0.808, 9.72, 14.41], [5.959, 2.256, 6.37], [0.615, 8.655, 13.148], [1.162, 3.162, 7.446], [6.44, 9.789, 7.328], [8.201, 4.728, 13.086], [2.298, 6.275, 10.097], [10.005, 0.108, 10.922], [8.837, 1.728, 7.591], [5.156, 6.067, 6.25], [8.263, 9.516, 9.146], [6.666, 4.734, 7.99], [5.213, 7.354, 9.448], [1.659, 5.025, 14.533], [4.788, 8.552, 5.704], [3.646, 3.13, 10.897], [3.965, 6.312, 10.072], [4.737, 2.256, 7.47], [7.506, 0.461, 11.315], [1.644, 3.34, 9.002], [6.424, 5.077, 6.396], [6.463, 0.546, 12.556], [6.016, 9.473, 13.002], [10.053, 9.683, 15.385], [1.192, 3.461, 14.201], [8.926, 6.031, 8.261], [8.643, 1.626, 9.198], [3.774, 10.405, 6.976], [4.322, 2.67, 12.262], [8.244, 5.922, 11.999], [4.245, 7.67, 8.208], [7.83, 5.786, 5.896], [5.424, 8.271, 10.785], [1.404, 4.589, 6.76], [0.974, 6.092, 13.527], [0.62, 7.199, 12.39], [8.938, 6.659, 6.75], [8.978, 0.225, 6.978], [7.015, 1.434, 13.794], [2.813, 1.052, 9.057], [1.856, 4.956, 10.916], [2.062, 3.368, 10.536], [1.21, 2.41, 11.449], [4.826, 5.358, 13.724], [4.888, 6.852, 13.015], [8.029, 9.513, 7.536], [4.296, 1.698, 20.742], [9.573, 1.539, 24.085], [4.325, 9.372, 22.984], [0.826, 7.933, 24.509], [6.074, 1.537, 24.086], [7.819, 8.376, 19.174], [9.573, 6.788, 24.084], [4.182, 9.655, 20.711], [2.575, 8.256, 22.692], [7.823, 9.375, 22.988], [2.574, 6.785, 24.081], [4.33, 4.31, 20.872], [0.82, 5.493, 24.451], [0.824, 4.122, 22.983], [9.396, 0.706, 20.331], [7.819, 5.495, 24.458], [2.459, 0.658, 20.463], [1.182, 9.549, 20.807], [7.825, 2.687, 24.511], [6.161, 9.629, 18.982], [6.074, 3.008, 22.696], [7.872, 6.865, 20.519], [7.825, 7.937, 24.512], [4.323, 7.934, 24.51], [7.822, 4.125, 22.986], [0.71, 1.587, 20.273], [2.672, 10.412, 16.913], [6.078, 0.581, 20.384], [7.746, 9.725, 20.884], [2.574, 3.005, 22.691], [4.322, 2.684, 24.51], [4.504, 8.32, 19.238], [7.819, 0.246, 24.46], [9.562, 0.286, 22.5], [2.969, 1.33, 18.535], [5.85, 1.737, 18.553], [0.826, 2.684, 24.509], [2.569, 0.281, 22.499], [2.558, 5.683, 20.39], [0.816, 6.803, 20.702], [1.145, 9.691, 17.822], [4.382, 3.044, 19.248], [4.132, 9.166, 17.331], [7.449, 3.008, 16.381], [8.112, 8.785, 17.174], [0.824, 9.372, 22.983], [9.572, 8.26, 22.696], [6.069, 0.285, 22.5], [0.82, 0.243, 24.453], [4.324, 4.123, 22.983], [2.57, 5.531, 22.499], [9.132, 4.353, 18.61], [7.72, 1.791, 20.333], [6.074, 6.786, 24.085], [6.068, 5.534, 22.498], [6.169, 5.661, 20.366], [9.702, 7.02, 18.692], [1.296, 5.367, 16.044], [4.324, 0.243, 24.456], [2.604, 7.363, 18.868], [6.075, 8.258, 22.697], [2.97, 4.451, 18.692], [9.561, 5.535, 22.499], [7.676, 2.957, 18.326], [9.54, 5.506, 20.312], [9.573, 3.01, 22.696], [2.574, 1.536, 24.083], [0.756, 8.227, 19.338], [4.323, 5.492, 24.454], [2.324, 1.708, 15.863], [7.809, 4.416, 20.906], [0.836, 4.374, 20.738], [9.52, 2.332, 12.405], [5.978, 4.294, 18.808], [3.956, 6.031, 16.843], [6.498, 0.119, 16.417], [6.058, 7.088, 18.713], [6.958, 3.578, 14.542], [5.18, 1.341, 11.942], [9.575, 9.513, 19.255], [9.222, 6.654, 16.215], [5.818, 5.235, 14.972], [9.099, 1.361, 18.172], [0.829, 3.114, 17.965], [2.006, 10.37, 10.878], [0.995, 0.788, 13.758], [4.372, 6.793, 20.604], [9.694, 10.092, 17.286]]}, "structure_after_r2SCAN": {"cell_angstrom": [10.5, 10.5, 30.0], "elements": "Si O O O O O O Si O Si O O Si O Si Si O O O O O O O Si O Si Si Si O Si O O Si O Si O O O Si Si O O O O O O Si Si O O O O O O Si Si O O O O O Si Si O O O O Si O Si O Si O Hf Hf O Hf Hf Hf O O Hf Hf O O Hf Hf O Hf O O O O O O O Hf O Hf Hf O O O Hf O O O O O O Hf O O Hf O O O Hf O O O Hf O O O Hf O Hf O O O O O O O Hf Hf O Hf Hf O O O O Ba O Ba Ba O Mg O O Ba O O Ba Ba O O Mg", "tags": "0001010101010001011001101010100111000001011010011110001100101100101111101222212122212212112121222111122122112211111112222221122111212121122121111111111111111111", "positions_angstrom": [[4.192, 7.309, 6.61], [10.113, 2.678, 7.286], [5.676, 0.878, 5.488], [5.372, 4.139, 12.466], [7.445, 2.252, 6.993], [1.77, 7.418, 11.11], [2.158, 2.069, 6.764], [5.978, 8.063, 12.238], [2.629, 6.923, 6.382], [2.283, 2.02, 13.977], [1.363, 6.406, 8.711], [3.374, 5.178, 13.917], [7.486, 5.762, 8.944], [6.693, 7.176, 8.831], [5.198, 10.013, 6.307], [8.781, 0.229, 10.091], [8.448, 8.192, 6.743], [7.712, 5.368, 10.499], [7.403, 7.311, 12.281], [10.499, 6.681, 6.343], [5.989, 3.708, 5.62], [3.657, 2.294, 13.191], [9.757, 6.704, 11.653], [3.377, 1.341, 7.56], [2.391, 9.382, 14.906], [1.363, 6.176, 7.083], [1.01, 9.803, 14.181], [5.959, 2.256, 6.37], [0.633, 8.658, 13.041], [1.162, 3.162, 7.446], [6.44, 9.789, 7.328], [8.337, 4.82, 13.036], [2.341, 6.251, 10.074], [10.203, 0.12, 10.741], [8.837, 1.728, 7.591], [5.156, 6.067, 6.25], [8.263, 9.516, 9.146], [6.666, 4.734, 7.99], [5.213, 7.354, 9.448], [1.788, 4.984, 14.288], [4.788, 8.552, 5.704], [3.807, 3.18, 10.62], [4.015, 6.3, 10.069], [4.737, 2.256, 7.47], [7.772, 0.402, 11.382], [1.644, 3.34, 9.002], [6.424, 5.077, 6.396], [6.59, 0.624, 12.451], [6.07, 9.577, 12.916], [10.263, 10.207, 15.064], [1.364, 3.406, 14.001], [8.926, 6.031, 8.261], [8.643, 1.626, 9.198], [3.774, 10.405, 6.976], [4.58, 2.785, 11.948], [8.311, 5.982, 11.921], [4.245, 7.67, 8.208], [7.83, 5.786, 5.896], [5.42, 8.349, 10.726], [1.404, 4.589, 6.76], [0.971, 6.05, 13.391], [0.65, 7.208, 12.299], [8.938, 6.659, 6.75], [8.978, 0.225, 6.978], [7.071, 1.542, 13.693], [2.813, 1.052, 9.057], [1.951, 4.926, 10.896], [2.189, 3.349, 10.479], [1.432, 2.386, 11.454], [4.938, 5.381, 13.466], [4.985, 6.96, 12.956], [8.029, 9.513, 7.536], [4.735, 1.764, 20.335], [10.02, 1.59, 23.698], [4.772, 9.424, 22.597], [1.273, 7.984, 24.121], [6.521, 1.588, 23.698], [8.249, 8.404, 18.825], [10.02, 6.84, 23.697], [4.624, 9.71, 20.322], [3.022, 8.307, 22.304], [8.27, 9.426, 22.6], [3.022, 6.836, 23.694], [4.762, 4.367, 20.474], [1.268, 5.544, 24.063], [1.271, 4.173, 22.595], [9.818, 0.749, 19.974], [8.266, 5.546, 24.07], [2.899, 0.704, 20.086], [1.622, 9.601, 20.436], [8.272, 2.738, 24.124], [6.583, 9.664, 18.602], [6.521, 3.059, 22.308], [8.303, 6.911, 20.181], [8.272, 7.988, 24.124], [4.77, 7.985, 24.123], [8.27, 4.176, 22.598], [1.146, 1.624, 19.887], [3.054, 10.412, 16.559], [6.499, 0.633, 20.0], [8.17, 9.781, 20.502], [3.021, 3.056, 22.303], [4.769, 2.735, 24.122], [4.95, 8.35, 18.874], [8.266, 0.297, 24.072], [10.009, 0.337, 22.113], [3.406, 1.332, 18.139], [6.306, 1.783, 18.142], [1.274, 2.735, 24.122], [3.017, 0.332, 22.112], [2.995, 5.732, 20.01], [1.261, 6.857, 20.377], [1.549, 9.723, 17.5], [4.832, 3.117, 18.842], [4.52, 9.144, 16.935], [8.016, 3.362, 16.081], [8.543, 8.741, 16.834], [1.272, 9.423, 22.596], [10.02, 8.311, 22.309], [6.516, 0.336, 22.112], [1.268, 0.294, 24.065], [4.771, 4.174, 22.595], [3.018, 5.582, 22.111], [9.597, 4.415, 18.242], [8.14, 1.838, 20.0], [6.521, 6.837, 23.697], [6.515, 5.585, 22.111], [6.609, 5.71, 19.993], [10.124, 7.037, 18.384], [1.516, 5.306, 15.823], [4.772, 0.294, 24.068], [3.019, 7.413, 18.536], [6.522, 8.31, 22.309], [3.414, 4.512, 18.284], [10.009, 5.586, 22.112], [8.123, 3.013, 18.027], [9.995, 5.563, 19.96], [10.021, 3.061, 22.309], [3.021, 1.587, 23.695], [1.161, 8.262, 18.999], [4.771, 5.543, 24.067], [2.663, 1.665, 15.504], [8.263, 4.452, 20.506], [1.293, 4.42, 20.34], [9.722, 2.232, 12.422], [6.454, 4.324, 18.47], [4.001, 6.276, 16.404], [6.909, 0.014, 16.091], [6.508, 7.114, 18.348], [7.164, 3.686, 14.347], [5.458, 1.462, 11.639], [9.999, 9.548, 18.916], [9.255, 6.081, 16.156], [5.86, 5.171, 14.755], [9.496, 1.408, 17.847], [1.271, 3.09, 17.618], [2.171, 10.275, 10.856], [1.426, 0.737, 13.386], [4.815, 6.855, 20.238], [10.071, 10.119, 16.973]]}, "run_times": ["melt and quench of 2 cells with the learned potential PET-MAD, 64 runs (160 atoms): 1,938 to 5,224 s each on 4 vCPUs (AMD EPYC, Intel Xeon).", "r²SCAN relaxation, 127 runs (160 atoms): 118 to 1,087 s each on 16 vCPUs (AMD EPYC, Intel Xeon).", "HSE06 single point, 4 runs (160 atoms): 480 to 941 s each on 16 vCPUs (AMD EPYC, Intel Xeon)."]}